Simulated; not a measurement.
{"formula": "Hf3VZn8", "space_group": "R3m", "property": "Bader charges", "method": {"name": "r²SCAN, with Bader's analysis of the density", "program": "our DFT code", "known_error": "In our tests on over 100 crystals, our DFT code's and VASP's mean charges of an element differed by 0.01 e in the median, and by about 0.3 e at most, in perchlorates, where our DFT code's match a calculation with all the electrons."}, "notes": ["Sites are numbered by element in the order of the structure's list, and are given only where an element's atoms differ by 0.05 e or more.", "A Bader charge is not an oxidation state: in a salt it's usually smaller, and in an alloy it also counts how the atoms share the space.", "Our own script averages the atoms' charges, and gives any maximum of the density on a bond between two like atoms of a non-metal or metalloid to those atoms.", "Electrons between the atoms, as in an electride, count as an atom's unless the density has a maximum there.", "The values leave out spin–orbit coupling.", "The remaining notes are on the crystal's structure and ground state.", "r²SCAN can give a metal moments that are too large, or that the real one lacks, and can choose the wrong order."], "values": {"mean_charges_e": {"Hf": 1.18, "V": 0.63, "Zn": -0.52}, "charges_of_unlike_sites_e": {"Hf1": 1.26, "Hf2": 1.15, "Hf3": 1.14, "Zn1": -0.54, "Zn2": -0.59, "Zn3": -0.5, "Zn4": -0.51}, "mean_basin_volumes_Å3": {"Hf": 16.3, "V": 14.5, "Zn": 15.5}}, "structure": {"cell": {"a": 5.084, "c": 25.059}, "sites": [["Hf", "3a", 0, 0, 0], ["Hf", "3a", 0, 0, 0.127], ["Hf", "3a", 0, 0, 0.5054], ["V", "3a", 0, 0, 0.6282], ["Zn", "3a", 0, 0, 0.3149], ["Zn", "3a", 0, 0, 0.815], ["Zn", "9b", 0.1669, 0.8331, 0.3978], ["Zn", "9b", 0.1669, 0.8331, 0.8985]], "relaxed_in": "r²SCAN", "starting_structure": "a calculated one, made by putting other elements into a structure from the Materials Project or the Crystallography Open Database and relaxing it with the learned potential PET-OMat"}, "ground_state": {"method": "r²SCAN", "program": "our DFT code", "energy_above_hull_meV_per_atom": 3, "magnetic_order": "ferromagnetic"}, "run_times": {"this_property": ["Our DFT code, r²SCAN single point with Bader charges (12 atoms, 500 k-points, spin-polarised): 54 s on 16 vCPUs (AMD EPYC)."]}}